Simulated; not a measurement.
{"formula": "LaRuGa3", "space_group": "Pm-3m", "property": "plasma frequency and Fermi velocity", "method": {"name": "r²SCAN", "program": "The DFT code and BoltzTraP2 26.3.1", "known_error": "In our tests on 28 metals, its plasma frequencies missed the measured ones by 13% in the median and were mostly too high, most of all in the magnets Fe and FeSn, at 1.7 and 2.6 times the measured."}, "notes": ["BoltzTraP2 interpolated the bands from 182 irreducible k-points. The sums over the Fermi surface are at 300 K, without spin–orbit coupling. The plasma frequency is Drude's, unscreened. All electrons are taken to have one mean free path λ, which isn't calculated. Correlations that make electrons heavier are left out."], "caution": "The crystal's structure or ground state is in some doubt; see the notes after the results.", "structure": {"cell": {"a": 4.731}, "sites": [["La", "1a", 0, 0, 0], ["Ru", "1b", 0.5, 0.5, 0.5], ["Ga", "3c", 0, 0.5, 0.5]], "relaxed_in": "r²SCAN", "starting_structure": "a calculated one from the Alexandria database"}, "values": {"plasma_frequency_eV": 2.64, "rms_fermi_velocity_1e5_m_per_s": 4.77, "resistivity_times_mean_free_path_1e-16_ohm_m2": 34.0}, "ground_state": {"method": "r²SCAN", "program": "dft", "energy_above_hull_meV_per_atom": 99, "magnetic_order": "none"}, "notes_on_the_results": {"notes": ["On their own k-mesh, these sums have 0.25 states per eV and atom at the Fermi level.", "The remaining notes are on the crystal's structure and ground state.", "Another structure of this formula, one built by analogy with a form of GdRuGa₃, in space group Pm-3m too but with its atoms arranged differently, lies 32 meV per atom below the crystal."]}, "run_times": {"this_property": ["r²SCAN single point with band energies, 5 runs (5 atoms, 500 k-points): from 10 s (bands at 40 k-points) to 19 s (bands at 320 k-points) on 4 vCPUs (Intel Xeon), summing to 79 s.", "BoltzTraP2, band interpolation and Boltzmann transport, 3 runs (5 atoms, 4 bands): from 3 s (85 irreducible k-points) to 5 s (182 irreducible k-points) on 4 vCPUs (AMD EPYC), summing to 13 s.", "Together these used 6.1 vCPU-minutes."]}}